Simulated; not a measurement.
{"property": "adsorption energy beyond DFT", "adsorbate": "HCl", "adsorbate_name": "hydrogen chloride", "adsorbate_formula": "HCl", "surface": "α-quartz SiO₂(10-10) with 7.6 vicinal silanols per nm²", "series": ["Adsorption of the hydrides of Si, P, S and Cl on α-quartz SiO₂(10-10) with 7.6 vicinal silanols per nm², changing the element", "Adsorption of the hydrogen halides on α-quartz SiO₂(10-10) with 7.6 vicinal silanols per nm², changing the halogen", "Adsorption of HCl on hydroxylated SiO₂, changing its form and face"], "definition": "The energy of the slab with one adsorbate, less those of the relaxed clean slab and the free adsorbate, so that a negative one means binding. It has no zero-point, thermal or spin–orbit term.", "slab": "The slab was cut from the bulk crystal, with six planes of Si. Its lowest layers are held at the bulk's places, and their cut bonds are capped with OH. Its top was annealed with the learned potential PET-MAD-S 1.6, and r²SCAN+rVV10 then chose among several forms. Its cell has 30 Si, 70 O and 20 H, and one adsorbate on one side, which is 0.76 per nm².", "structures": "A value beyond DFT is from single points on r²SCAN+rVV10's lattice and structures, and not at its own minimum. The structure with the adsorbate is the lowest found in which it stays whole, from poses that learned potentials proposed. No atom of it is within bonding distance of the surface. It donates 1 hydrogen bond and accepts 1 hydrogen bond.", "methods": {"RPA": "Exact exchange and the RPA's correlation on PBEsol's orbitals, with PAW, cutoffs of 570 eV for the orbitals and 200 eV for the response, and the DFT code's own corrections for that cutoff and for the mesh. It takes the whole slab, without spin, in a cell 22 Å high, with the Γ point, and the free adsorbate in a box. rSE adds renormalised single excitations.", "CCSD(T)-corrected": "The slab's value in RPA+rSE, plus CCSD(T)'s less RPA+rSE's on the slab's atoms that lie round the adsorbate, which are cut alike from the clean slab. With H on their 13 cut bonds they make a cluster of 2 separate pieces, H16O11Si7 and H2O. CCSD(T) is MP2, extrapolated from triple- and quadruple-zeta sets with half of the counterpoise correction, plus its difference from MP2 in the smaller set, with frozen cores, frozen natural orbitals and a tolerance of 1 meV. The sets are correlation-consistent, with diffuse functions on Cl and O. The cluster's RPA is extrapolated like its MP2, and its functionals take the larger set.", "the functionals": "Plane-wave PAW DFT, with a dipole correction and Gaussian smearing of 0.01 eV, extrapolated to none. r²SCAN+rVV10 relaxed the slabs at a cutoff of 570 eV with the Γ point. rev-vdW-DF2, RPBE-D3, HSE06-D3 and ωB97M-V are self-consistent single points on those structures, at 510 eV (570 for ωB97M-V). D3 is the dftd3 library's, with zero damping for RPBE and Becke–Johnson damping for HSE06. The free adsorbate is in a box, at Γ. The DFT code's cutoffs are the middle of a smooth edge, and its single points have its search for lower electronic states. The slab's runs have no spin, and that with the adsorbate was tested for a magnetic state."}, "known_errors": {"beyond DFT": "This sort of face and adsorbate is unchecked against measurements. Against 14 measured energies of small molecules on hydroxylated silica, CCSD(T)-corrected erred by 0.43 eV (79%) on average, nearly all by binding too strongly, which missed our marks; r²SCAN+rVV10 erred by 0.51 eV (95%) in the same cases. All but one set a powder against the best site of one patch of glass, which is a hollow or a strained Si. In tests of convergence alone, a finer mesh or a higher response cutoff moved the RPA by 0.01 eV (1%) on average. A larger cluster moved the corrected value by 0.01 eV (1%). It also keeps the difference between RPA+rSE in plane waves and in Gaussians, which was 0.02 eV (2%) on average and 0.09 eV at most.", "the functionals": "Against 14 measured energies of small molecules on hydroxylated silica, r²SCAN+rVV10 failed our check. It missed them by 0.51 eV on average (95% of their mean), mostly binding too strongly, and changes between like cases by 0.30 eV (326%). The other methods' errors in the energies were 83% in rev-vdW-DF2, 78% in RPBE-D3, 101% in HSE06-D3 and 93% in ωB97M-V. All but one of those cases set a powder against the best site of a small patch of glass, which has deep hollows and strained Si. They leave out additions across a Si–O bond, by a rule made after the first results. On quartz, the one crystal, r²SCAN+rVV10's error was 5%. None of those adsorbates had Cl. In 76 adsorptions of molecules on silicon and, less often, its oxide and nitride, mostly weak ones, the mean differences from our values corrected to CCSD(T) were 8% (0.05 eV) for r²SCAN+rVV10, 10% for rev-vdW-DF2, 12% for ωB97M-V, 15% for RPBE-D3 and 17% for HSE06-D3. In 70 random cases, two searches that were at least as thorough as this one differed by over 0.05 eV in five (by up to 1.2 eV, or about 50%), and in a sixth only one of them found a minimum with the molecule whole. So a lower structure is missed in a few per cent or more. In 25 cases, 1.3 to 2 times the area moved the energy by 0.02 eV on average (1%), and 0.19 at most. In 27 cases on nine crystalline faces, a slab half as thick again moved it by 0.01 eV on average (1%) and 0.08 at most, but on rutile TiO₂(110) the thickness moved it by up to 0.3 eV (12%)."}, "adsorption_energy_eV": {"CCSD(T)-corrected": -0.29, "RPA+rSE": -0.3, "RPA": -0.2, "r²SCAN+rVV10": -0.4, "rev-vdW-DF2": -0.37, "RPBE-D3": -0.3, "HSE06-D3": -0.41, "ωB97M-V": -0.3}, "agreement": "All the methods agree on the sign.", "parts_of_RPA+rSE_eV": {"without_correlation": 0.3, "RPA_correlation": -0.5, "single_excitations": -0.1}, "the_cluster": {"adsorption_energy_on_it_alone_eV": {"r²SCAN+rVV10": -0.31, "ωB97M-V": -0.2, "Hartree–Fock": 0.17, "MP2": -0.25, "RPA": -0.13, "RPA+rSE": -0.21, "CCSD(T)": -0.2}, "the_slab's_CCSD(T)_value_with_r²SCAN+rVV10_in_place_of_RPA+rSE_eV": -0.29, "whole_counterpoise_correction_of_extrapolated_MP2_eV": 0.011, "largest_T1_diagnostic": 0.012, "structure": {"about": "In Å, with z along the outward normal. The cluster's last 13 H are its caps.", "adsorbate": ["Cl 0.00 0.00 0.00", "H -0.87 -0.54 -0.86"], "cluster": ["Si 0.08 -0.81 -5.62", "O 1.43 -0.25 -4.92", "O -1.15 -0.92 -4.58", "O -0.50 2.21 -3.61", "O -3.15 -2.53 -3.81", "Si -2.08 2.48 -3.55", "Si -0.48 -4.59 -3.46", "Si 2.23 0.12 -3.57", "Si -4.72 -2.25 -3.57", "Si -1.74 -1.85 -3.39", "Si 0.96 2.87 -3.34", "O -0.72 -3.04 -3.05", "O 2.00 1.65 -3.14", "O -4.87 -0.70 -3.16", "O -2.73 1.53 -2.39", "O 1.74 -0.87 -2.37", "H -3.65 1.68 -2.10", "H 1.29 -0.49 -1.59", "O -1.91 -0.95 -2.04", "O 1.12 3.77 -2.01", "O 2.79 -3.28 -2.03", "H -2.30 -0.05 -2.16", "H 0.67 4.64 -1.99", "H 2.39 -2.38 -2.04", "H -0.31 0.12 -6.71", "H 0.36 -2.16 -6.17", "H -2.71 2.16 -4.86", "H -2.27 3.91 -3.20", "H -1.17 -4.91 -4.73", "H 0.98 -4.79 -3.58", "H -0.97 -5.49 -2.38", "H 3.68 -0.07 -3.79", "H -5.47 -2.54 -4.82", "H -5.20 -3.12 -2.47", "H 1.37 3.69 -4.51", "H -5.47 0.04 -3.30", "H 2.67 -3.81 -2.82"]}}, "run_times": ["r²SCAN+rVV10 and ωB97M-V on capped clusters or the free adsorbate, in a quadruple-zeta basis, in the DFT code (39 atoms): 11 s on one H100.", "r²SCAN+rVV10 and ωB97M-V on capped clusters or the free adsorbate, in a quadruple-zeta basis, in the DFT code (2 atoms): 3 s on 16 vCPUs (AMD EPYC).", "MP2 on capped clusters or the adsorbate, in triple- and quadruple-zeta bases, in the DFT code (39 atoms): 111 s on one H100.", "MP2 on capped clusters or the adsorbate, in triple- and quadruple-zeta bases, in the DFT code (2 atoms): 4 s on 16 vCPUs (AMD EPYC).", "the RPA on PBEsol's orbitals, for capped clusters or the adsorbate, in triple- and quadruple-zeta bases, in the DFT code (39 atoms): 120 s on one H100.", "the RPA on PBEsol's orbitals, for capped clusters or the adsorbate, in triple- and quadruple-zeta bases, in the DFT code (2 atoms): 3 s on 16 vCPUs (AMD EPYC).", "CCSD(T) on capped clusters or the free adsorbate, in a triple-zeta basis, in the DFT code (39 atoms): 36 s on one H100.", "CCSD(T) on capped clusters or the free adsorbate, in a triple-zeta basis, in the DFT code (2 atoms): 2 s on 16 vCPUs (AMD EPYC).", "the RPA on PBEsol's orbitals, in the DFT code, 2 runs (120 to 122 atoms): 53 to 54 s each on one H100.", "the RPA on PBEsol's orbitals, in the DFT code (2 atoms): 21 s on one H200."]}